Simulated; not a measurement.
{"formula": "Ni4Rh3Cu", "space_group": "I4/mmm", "property": "plasma frequency and Fermi velocity", "method": {"name": "r²SCAN", "program": "The DFT code and BoltzTraP2 26.3.1", "known_error": "In our tests on 28 metals, its plasma frequencies missed the measured ones by 13% in the median and were mostly too high, most of all in the magnets Fe and FeSn, at 1.7 and 2.6 times the measured."}, "notes": ["BoltzTraP2 interpolated the bands from 1380 irreducible k-points. The sums over the Fermi surface are at 300 K, without spin–orbit coupling. The plasma frequency is Drude's, unscreened. All electrons are taken to have one mean free path λ, which isn't calculated. Correlations that make electrons heavier are left out.", "These are the figures of the magnetic order that is given, and can change much with that order.", "The remaining notes are on the crystal's structure and ground state.", "r²SCAN can give a metal moments that are too large, or that the real one lacks, and can choose the wrong order."], "caution": "The crystal's structure or ground state is in some doubt; see the notes after the results.", "structure": {"cell": {"a": 3.664, "c": 14.436}, "sites": [["Ni", "8g", 0, 0.5, 0.1239], ["Rh", "2a", 0, 0, 0], ["Rh", "4e", 0, 0, 0.2524], ["Cu", "2b", 0, 0, 0.5]], "relaxed_in": "r²SCAN", "starting_structure": "a calculated one from the Alexandria database"}, "values": {"plasma_frequency_eV": 4.89, "rms_fermi_velocity_1e5_m_per_s": 3.78, "resistivity_times_mean_free_path_1e-16_ohm_m2": 9.15, "lowest_plasma_frequency_eV": 3.96, "highest_plasma_frequency_eV": 5.29, "resistivity_times_mean_free_path_along_best_axis_1e-16_ohm_m2": 7.97, "resistivity_times_mean_free_path_along_worst_axis_1e-16_ohm_m2": 13.0, "spin_polarisation_of_current_percent": 17}, "ground_state": {"method": "r²SCAN", "program": "dft", "energy_above_hull_meV_per_atom": 41, "magnetic_order": "ferromagnetic"}, "notes_on_the_results": {"notes": ["The plasma frequency is 5.29 eV in the ab plane and 3.96 along c, with a root mean square of 4.89.", "The resistivity times λ is 7.97 × 10⁻¹⁶ Ω m² in the ab plane and 13.0 along c, with a harmonic mean of 9.15.", "The mean plasma frequency is 3.73 eV for the majority spin and 3.16 eV for the minority spin, which add in squares. In these sums the two spins have 0.17 and 0.61 states per eV and atom, with root-mean-square velocities of 6.18 and 2.76 × 10⁵ m/s. With one relaxation time, the current's spin polarisation is 17%, in favour of the majority spin.", "The remaining notes are on the crystal's structure and ground state.", "The ground state leaves out spin–orbit coupling, which is strong on Rh, and can change or remove the moments, and with them the order and any gap."]}, "run_times": {"this_property": ["r²SCAN single point with band energies, 10 runs (8 atoms, 1,125 k-points, spin-polarised): from 12 s (bands at 87 k-points) to 26 s (bands at 460 k-points) on 16 vCPUs, summing to 3.0 min.", "BoltzTraP2, band interpolation and Boltzmann transport, 4 runs (8 atoms): from 20 s (18 bands, 87 irreducible k-points) to 34 s (19 bands, 1,380 irreducible k-points) on 4 vCPUs (Intel Xeon), summing to 1.7 min.", "Together these used 55 vCPU-minutes."]}}